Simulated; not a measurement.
{"formula": "Sr3Ir4Ga4", "space_group": "I-43m", "property": "Bader charges", "method": {"name": "r²SCAN, with Bader's analysis of the density", "program": "our DFT code", "known_error": "In our tests on over 100 crystals, our DFT code's and VASP's mean charges of an element differed by 0.01 e in the median, and by about 0.3 e at most, in perchlorates, where our DFT code's match a calculation with all the electrons."}, "notes": ["A Bader charge is not an oxidation state: in a salt it's usually smaller, and in an alloy it also counts how the atoms share the space.", "Our own script averages the atoms' charges, and gives any maximum of the density on a bond between two like atoms of a non-metal or metalloid to those atoms.", "Electrons between the atoms, as in an electride, count as an atom's unless the density has a maximum there.", "The values leave out spin–orbit coupling."], "structure": {"cell": {"a": 7.75}, "sites": [["Sr", "6b", 0, 0.5, 0.5], ["Ir", "8c", 0.1279, 0.1279, 0.1279], ["Ga", "8c", 0.3086, 0.3086, 0.3086]], "relaxed_in": "r²SCAN", "starting_structure": "a calculated one from the Materials Project"}, "values": {"mean_charges_e": {"Sr": 1.38, "Ir": -1.18, "Ga": 0.14}, "mean_basin_volumes_Å3": {"Sr": 19.1, "Ir": 25.1, "Ga": 18.8}}, "ground_state": {"method": "r²SCAN", "program": "our DFT code", "energy_above_hull_meV_per_atom": 6, "magnetic_order": "none"}, "run_times": {"this_property": ["Our DFT code, r²SCAN single point with Bader charges (11 atoms, 8×8×8 k-mesh): 18 s on 4 vCPUs (AMD EPYC)."]}}